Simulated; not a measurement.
{"formula": "FrMnHP3O10", "space_group": "C2", "property": "electric field gradients and quadrupole couplings", "method": {"name": "r²SCAN+U (U = 1.7 eV on Mn)", "program": "dft", "known_error": "In our tests on 74 crystals, none a known magnet or with a U, 83 quadrupole couplings lay typically 10% from the measured ones, but small ones can be far off, and in four salts with nearly degenerate d orbitals Fe's Mössbauer splittings were mostly 1.6 to 3 times too large."}, "notes": ["The gradients are for atoms at rest. Vzz is the tensor's principal value of largest size. A coupling is the size of eQVzz/h, for the isotope's tabulated quadrupole moment Q (Stone, IAEA, INDC(NDS)-0833, 2021). A site's number counts its element's sites in the structure's order.", "We haven't compared a gradient at Fr with measurement, so the known error doesn't cover it.", "The gradients are those of the magnetic state, whose order, uneven filling of the orbitals or slight distortion can give a site a gradient or an asymmetry that the structure's symmetry forbids. Where it makes a site's atoms differ, the largest is given. An NQR line leaves out the hyperfine field of that order, which would split it.", "Our tests had no ²H. Where water or a CH₃, NH₃ or NH₄ group turns, a measured coupling is an average, and can be far smaller.", "The values leave out spin–orbit coupling.", "The remaining notes are on the crystal's structure and ground state.", "Nearly all the compounds of Fr from which the hull is built are copies of like elements' compounds, so a missing competing phase is likelier than usual.", "In our tests on oxides, the gap in r²SCAN with a U missed measured ones by 0.5 eV on average, and was about as often too wide as too narrow.", "r²SCAN+U can choose the wrong magnetic order, or give one to a crystal that really has none."], "caution": "The crystal's structure or ground state is in some doubt; see the notes after the results.", "values": {"sites": {"Fr": {"Vzz_1e21_V_per_m2": 16.4, "asymmetry": 0.33}, "Mn": {"Vzz_1e21_V_per_m2": -5.46, "asymmetry": 0.12, "Vzz_axis": "at 90° to its shortest bond (to O)", "isotope": "55Mn", "quadrupole_coupling_size_MHz": 43.6, "highest_NQR_line_MHz": 13.0}, "H": {"Vzz_1e21_V_per_m2": 0.55, "asymmetry": 0.13, "isotope": "2H", "quadrupole_coupling_size_MHz": 0.038, "highest_NQR_line_MHz": 0.03}, "P1": {"Vzz_1e21_V_per_m2": -7.31, "asymmetry": 0.54}, "P2": {"Vzz_1e21_V_per_m2": 5.25, "asymmetry": 0.18}, "O1": {"Vzz_1e21_V_per_m2": 9.12, "asymmetry": 0.59, "isotope": "17O", "quadrupole_coupling_size_MHz": 5.65, "highest_NQR_line_MHz": 1.6}, "O2": {"Vzz_1e21_V_per_m2": 8.53, "asymmetry": 0.19, "isotope": "17O", "quadrupole_coupling_size_MHz": 5.28, "highest_NQR_line_MHz": 1.57}, "O3": {"Vzz_1e21_V_per_m2": 12.9, "asymmetry": 0.46, "isotope": "17O", "quadrupole_coupling_size_MHz": 7.99, "highest_NQR_line_MHz": 2.31}, "O4": {"Vzz_1e21_V_per_m2": 10.6, "asymmetry": 0.18, "isotope": "17O", "quadrupole_coupling_size_MHz": 6.53, "highest_NQR_line_MHz": 1.95}, "O5": {"Vzz_1e21_V_per_m2": 10.1, "asymmetry": 0.49, "isotope": "17O", "quadrupole_coupling_size_MHz": 6.23, "highest_NQR_line_MHz": 1.79}}}, "structure": {"cell": {"a": 8.956, "b": 8.748, "c": 6.576, "beta": 113.01}, "sites": [["Fr", "2a", 0, 0, 0], ["Mn", "2b", 0, 0.3339, 0.5], ["H", "2b", 0, 0.7456, 0.5], ["P", "2a", 0, 0.4345, 0], ["P", "4c", 0.1765, 0.6159, 0.39], ["O", "4c", 0.0509, 0.7406, 0.357], ["O", "4c", 0.0648, 0.3478, 0.8571], ["O", "4c", 0.1419, 0.5483, 0.1473], ["O", "4c", 0.1502, 0.1699, 0.5247], ["O", "4c", 0.1637, 0.4855, 0.5363]], "relaxed_in": "r²SCAN+U (U = 1.7 eV on Mn)", "starting_structure": "a guess, made by putting other elements into another crystal's structure, with its cell estimated from like compounds, by learned potentials and a fit to DFT's volumes"}, "ground_state": {"method": "r²SCAN+U", "program": "dft", "energy_above_hull_meV_per_atom": 0, "magnetic_order": "antiferromagnetic"}, "notes_on_the_results": {"notes": ["By Löwdin's projections, Mn's d orbitals hold 4.91 electrons, and dxy + dx²−y² − (dxz + dyz)/2 − dz² is −0.47, with z along the axis of Vzz. These counts move charge from anions to cations, so they compare only between sites with like neighbours, and to about 0.03 electron. A positive imbalance makes Vzz more positive, but uneven p orbitals, which aren't counted, often outweigh it.", "The remaining notes are on the crystal's structure and ground state.", "The electrons with a U may settle in several states, and this is the lowest that a search found in this cell."]}, "run_times": {"this_property": ["r²SCAN+U single point with electric field gradients (32 atoms, 96 k-points, spin-polarised): 44 s on 16 vCPUs (Intel Xeon).", "r²SCAN+U single point (32 atoms, 96 k-points, spin-polarised): 49 s on 16 vCPUs (AMD EPYC).", "Together these used 25 vCPU-minutes."]}}